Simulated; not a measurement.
{"formula": "HoMoO4Cl", "space_group": "C2/m", "property": "band gap", "method": {"name": "HSE06, without phonons or spin–orbit coupling", "program": "our DFT code", "known_error": "In our tests on 25 oxides of early transition metals to which it gave 2 to 4 eV, HSE06 missed the measured gap, mostly an edge of absorption, by 0.4 eV on average, and was usually too wide."}, "notes": ["HSE06's band edges were sought on its k-mesh, at points where the ground state's bands lie at or near their edges, and where its own levels pointed to a narrower gap. So a place that symmetry doesn't fix is usually taken from those bands, and is only rough.", "Real 4f levels can lie within the gap, and absorb light below it.", "Coordinates of k are in the reciprocal axes of the conventional cell.", "The remaining notes are on the crystal's structure and ground state.", "Ho is calculated as trivalent, with its 4f electrons held in the core, so their moment and levels are left out. Its PAW file is pslibrary's, regenerated with an added f projector that was set by agreement with VASP."], "values": {"band_gap_eV": 3.78, "gap_type": "indirect", "valence_top_at": "zone-boundary point k = (0.5, 0.5, 0)", "conduction_bottom_at": "zone-boundary point k = (0, 0, 0.5)", "least_direct_gap_eV": 4.15, "least_direct_gap_at": "near k = (0.04, 0.05, 0.1)"}, "structure": {"cell": {"a": 10.189, "b": 7.191, "c": 6.801, "beta": 107.34}, "sites": [["Ho", "4i", 0.2229, 0, 0.1104], ["Mo", "4i", 0.3625, 0, 0.7314], ["O", "4i", 0.2955, 0, 0.4644], ["O", "4i", 0.4576, 0, 0.1996], ["O", "8j", 0.2003, 0.3098, 0.1533], ["Cl", "4i", 0.0091, 0, 0.764]], "relaxed_in": "r²SCAN", "starting_structure": "a calculated one from the Materials Project"}, "ground_state": {"method": "r²SCAN", "program": "our DFT code", "energy_above_hull_meV_per_atom": 0, "band_gap_eV": 2.93, "magnetic_order_without_4f_moments": "none"}, "run_times": {"this_property": ["Our DFT code, HSE06 single point with band energies (14 atoms, 48 k-points, bands at 5 k-points): 88 s on 16 vCPUs (AMD EPYC)."]}}